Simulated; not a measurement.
{"material": "amorphous La₀.₉Al₀.₁O₁.₅ on 3C-SiC", "family": "amorphous insulators on silicon, germanium and other cubic channels", "design": {"channel": "3C-SiC", "host": "La", "guest": "Al", "share": 0.1, "nitrogen": 0}, "what": "one cell of amorphous La₀.₉Al₀.₁O₁.₅", "formula": "Al4La34O57", "method": "Quenched from the melt with the learned potential PET-MAD, which also gave the vibrations, and relaxed with its cell in r²SCAN (our DFT code). The gap with vibrations is from one snapshot, so its difference from the gap at rest is noisy. A gap is at Γ. It passes over one filled level for every 20 anions, and up to as many empty ones that are spread over fewer than ten atoms. The optical permittivity is from r²SCAN in VASP.", "check_against_measurements": {"summary": "This method failed its check, against internal photoemission from one group on 12 channels and photoemission from seven groups on silicon. Between channels, a change in the insulator's conduction edge over the channel's valence edge was 0.68 eV off (root mean square), where 0.5 was allowed and predicting no change gives 0.70. A change of insulator was 0.69 eV off for electrons, against 0.64, and 0.87 for holes, against 0.92. Without silica, both were about twice as far off as predicting no change. Against internal photoemission, the conduction edges of insulators other than silica lay 0.5 eV too low on silicon, on average, and 0.5 eV too high on germanium. Barriers for holes were 0.7 eV too high on average, and Al₂O₃'s and HfO₂'s on silicon 0.9 to 2.3 eV too high. Nine of the alloy channels weren't compared, SiGe among them. The channel's gap, which the barrier for electrons subtracts, is unchecked, as are the density, the permittivity and the bonds.", "properties": {}}, "caveats": ["By our own rule, a cell is partly crystallised if its cations' strongest Bragg peak is over half a perfect crystal's. Glassy ones have 0.15 to 0.4 of it, and some lie between.", "The hybrid's gaps of these glasses can miss those of real films by about 2 eV either way. Silica's is 9.9 eV against a measured 8.9 (Afanas'ev and Stesmans, 2000)."], "quench_ps": 13.8, "partly_crystallised": true, "density_g_cm3": 6.033, "optical_permittivity_zz": 4.191, "gap_ev": {"r2scan": 4.083, "hse06": 5.095, "dielectric_dependent_pbe0": 5.735, "dielectric_dependent_pbe0_with_vibrations": 5.387}, "cations": {"Al": {"anions_around": 4.0, "median_bond_angstrom": 1.762}, "La": {"anions_around": 6.529, "median_bond_angstrom": 2.472}}, "largest_force_left_ev_angstrom": 0.035, "structure_from_learned_potential": {"lattice_angstrom": [[11.609, 0.0, 0.0], [0.0, 11.609, 0.0], [0.0, 0.0, 11.609]], "sites_fractional": [["O", 0.2657, 0.0627, 0.5371], ["La", 0.1663, 0.4399, 0.7377], ["La", 0.6936, 0.7112, 0.4114], ["O", 0.9278, 0.114, 0.6464], ["La", 0.7034, 0.6185, 0.0556], ["La", 0.9206, 0.5353, 0.2616], ["O", 0.151, 0.2774, 0.6054], ["O", 0.855, 0.5306, 0.9124], ["O", 0.283, 0.9008, 0.2656], ["O", 0.1296, 0.8507, 0.0676], ["La", 0.466, 0.7898, 0.9143], ["O", 0.4538, 0.413, 0.44], ["La", 0.9908, 0.6066, 0.562], ["O", 0.2964, 0.434, 0.1651], ["La", 0.4387, 0.958, 0.5886], ["La", 0.9592, 0.8262, 0.2463], ["La", 0.685, 0.008, 0.3956], ["O", 0.7883, 0.2943, 0.8663], ["La", 0.6285, 0.3201, 0.4653], ["O", 0.7955, 0.1839, 0.3483], ["La", 0.1631, 0.0639, 0.3459], ["Al", 0.4479, 0.2887, 0.7588], ["O", 0.5738, 0.008, 0.2159], ["O", 0.8905, 0.6857, 0.3998], ["O", 0.094, 0.7769, 0.5754], ["O", 0.7778, 0.412, 0.3663], ["O", 0.5088, 0.1723, 0.6841], ["O", 0.5567, 0.4751, 0.0544], ["La", 0.6334, 0.2927, 0.0167], ["O", 0.0791, 0.2074, 0.9142], ["La", 0.1915, 0.6044, 0.0716], ["O", 0.3813, 0.926, 0.0438], ["O", 0.3884, 0.6633, 0.7743], ["O", 0.5573, 0.9122, 0.7652], ["O", 0.7506, 0.8947, 0.5577], ["O", 0.3424, 0.7892, 0.5671], ["O", 0.0594, 0.4258, 0.1361], ["O", 0.749, 0.3007, 0.623], ["La", 0.4388, 0.5137, 0.8983], ["La", 0.1632, 0.1048, 0.7257], ["La", 0.7557, 0.4663, 0.7549], ["Al", 0.7569, 0.3209, 0.2425], ["O", 0.4419, 0.2124, 0.0439], ["O", 0.6111, 0.8116, 0.0524], ["O", 0.0685, 0.9333, 0.7834], ["La", 0.414, 0.5858, 0.568], ["O", 0.2036, 0.5698, 0.5962], ["La", 0.2196, 0.7516, 0.4064], ["La", 0.7376, 0.1456, 0.7492], ["O", 0.8322, 0.2254, 0.1357], ["O", 0.0168, 0.4535, 0.4268], ["O", 0.6295, 0.6084, 0.5854], ["O", 0.1195, 0.6451, 0.8671], ["O", 0.8665, 0.9103, 0.9493], ["O", 0.6245, 0.6389, 0.8631], ["La", 0.9326, 0.3596, 0.9931], ["La", 0.2449, 0.2752, 0.0232], ["O", 0.6038, 0.299, 0.2387], ["O", 0.9544, 0.442, 0.6774], ["O", 0.7657, 0.8696, 0.2749], ["Al", 0.91, 0.1537, 0.2477], ["O", 0.8963, 0.6832, 0.1107], ["O", 0.3833, 0.6614, 0.0556], ["O", 0.2845, 0.2307, 0.3379], ["La", 0.4523, 0.156, 0.2375], ["La", 0.9439, 0.2893, 0.5313], ["La", 0.4686, 0.499, 0.2413], ["O", 0.3795, 0.402, 0.684], ["La", 0.448, 0.0637, 0.8927], ["O", 0.0296, 0.217, 0.3182], ["O", 0.2048, 0.0784, 0.1201], ["O", 0.5582, 0.3572, 0.8351], ["La", 0.0325, 0.0153, 0.9848], ["O", 0.6111, 0.6467, 0.2442], ["La", 0.9497, 0.914, 0.5972], ["O", 0.3186, 0.9623, 0.7675], ["La", 0.7272, 0.9693, 0.0784], ["O", 0.2471, 0.4477, 0.9253], ["O", 0.3267, 0.2194, 0.8277], ["O", 0.3799, 0.6449, 0.3598], ["O", 0.6456, 0.1003, 0.9325], ["La", 0.1643, 0.3928, 0.3086], ["La", 0.4831, 0.8165, 0.2236], ["La", 0.9453, 0.7208, 0.9029], ["La", 0.2149, 0.7781, 0.7332], ["O", 0.1142, 0.6432, 0.2651], ["Al", 0.2496, 0.9317, 0.1176], ["O", 0.7867, 0.4342, 0.1346], ["O", 0.5463, 0.8588, 0.4179], ["O", 0.0313, 0.9329, 0.4069], ["O", 0.9423, 0.0239, 0.1774], ["La", 0.6809, 0.7647, 0.7066], ["O", 0.5214, 0.1426, 0.4357], ["La", 0.3456, 0.2522, 0.526], ["O", 0.8752, 0.7186, 0.7086]]}, "structure_after_r2scan": {"lattice_angstrom": [[12.17, 0.129, 0.235], [0.129, 11.47, -0.062], [0.235, -0.062, 11.33]], "sites_fractional": [["O", 0.271, 0.0732, 0.5568], ["La", 0.2094, 0.4731, 0.7395], ["La", 0.7091, 0.6676, 0.3963], ["O", 0.0224, 0.1193, 0.5709], ["La", 0.7094, 0.6163, 0.0448], ["La", 0.9571, 0.5139, 0.244], ["O", 0.1842, 0.3122, 0.6198], ["O", 0.8421, 0.5319, 0.8926], ["O", 0.2866, 0.9423, 0.2781], ["O", 0.1398, 0.8502, 0.0879], ["La", 0.4706, 0.7941, 0.899], ["O", 0.436, 0.4259, 0.4264], ["La", 0.9915, 0.6007, 0.5592], ["O", 0.2829, 0.4507, 0.1785], ["La", 0.4343, 0.9639, 0.6066], ["La", 0.9553, 0.8202, 0.246], ["La", 0.6781, 0.9971, 0.4142], ["O", 0.7712, 0.278, 0.8664], ["La", 0.6196, 0.3412, 0.4613], ["O", 0.7975, 0.1443, 0.3718], ["La", 0.1406, 0.092, 0.3883], ["Al", 0.4325, 0.2819, 0.7704], ["O", 0.5677, 0.9813, 0.2381], ["O", 0.899, 0.6656, 0.3951], ["O", 0.0941, 0.7746, 0.583], ["O", 0.7936, 0.4037, 0.366], ["O", 0.4833, 0.1566, 0.6954], ["O", 0.5755, 0.4745, 0.0399], ["La", 0.6253, 0.2755, 0.0261], ["O", 0.0605, 0.2067, 0.9168], ["La", 0.2015, 0.6095, 0.0695], ["O", 0.3833, 0.9157, 0.0597], ["O", 0.3723, 0.6598, 0.7658], ["O", 0.5629, 0.92, 0.7657], ["O", 0.764, 0.9744, 0.6188], ["O", 0.3355, 0.8029, 0.5598], ["O", 0.0653, 0.4359, 0.0797], ["O", 0.7253, 0.2763, 0.612], ["La", 0.4581, 0.5157, 0.888], ["La", 0.1541, 0.1381, 0.7251], ["La", 0.7384, 0.4516, 0.7385], ["Al", 0.7557, 0.3461, 0.2303], ["O", 0.4302, 0.2238, 0.0781], ["O", 0.6113, 0.8045, 0.0463], ["O", 0.0696, 0.9518, 0.7797], ["La", 0.429, 0.6094, 0.5496], ["O", 0.2265, 0.5691, 0.5516], ["La", 0.2134, 0.7752, 0.4068], ["La", 0.681, 0.126, 0.7491], ["O", 0.8154, 0.2264, 0.1445], ["O", 0.0313, 0.4414, 0.4217], ["O", 0.6312, 0.5417, 0.5549], ["O", 0.1153, 0.6436, 0.8466], ["O", 0.8681, 0.8963, 0.95], ["O", 0.6158, 0.6467, 0.8373], ["La", 0.9189, 0.3519, 0.9699], ["La", 0.2227, 0.2953, 0.0463], ["O", 0.6128, 0.3245, 0.2457], ["O", 0.9067, 0.4424, 0.6465], ["O", 0.7652, 0.8527, 0.2956], ["Al", 0.891, 0.1428, 0.2482], ["O", 0.9058, 0.6764, 0.1068], ["O", 0.3968, 0.6572, 0.0568], ["O", 0.2777, 0.2366, 0.3446], ["La", 0.4278, 0.1207, 0.2528], ["La", 0.9166, 0.2869, 0.5016], ["La", 0.4654, 0.4908, 0.2194], ["O", 0.3983, 0.4063, 0.6888], ["La", 0.4169, 0.0735, 0.927], ["O", 0.006, 0.209, 0.3046], ["O", 0.2154, 0.0811, 0.0764], ["O", 0.545, 0.3254, 0.8465], ["La", 0.0333, 0.0102, 0.9861], ["O", 0.6073, 0.6332, 0.2385], ["La", 0.9614, 0.9257, 0.6022], ["O", 0.3327, 0.9429, 0.793], ["La", 0.7244, 0.9566, 0.0821], ["O", 0.2745, 0.4622, 0.93], ["O", 0.3122, 0.2287, 0.8437], ["O", 0.3785, 0.6593, 0.3422], ["O", 0.6183, 0.0819, 0.9551], ["La", 0.2149, 0.4551, 0.3745], ["La", 0.4776, 0.797, 0.2112], ["La", 0.9391, 0.7087, 0.8917], ["La", 0.2132, 0.7931, 0.7352], ["O", 0.1248, 0.6339, 0.2757], ["Al", 0.2494, 0.9405, 0.126], ["O", 0.8013, 0.4492, 0.1285], ["O", 0.5952, 0.813, 0.5062], ["O", 0.0494, 0.9145, 0.3969], ["O", 0.9189, 0.014, 0.1663], ["La", 0.6892, 0.7873, 0.6855], ["O", 0.5136, 0.1389, 0.4399], ["La", 0.3565, 0.2563, 0.5286], ["O", 0.8736, 0.733, 0.688]]}, "run_times": ["r²SCAN and HSE06 on the channel's crystal in our DFT code (8 atoms): 9 s on 16 vCPUs (AMD EPYC).", "melt, quench and vibrations of the glass with PET-MAD, 6 runs (95 atoms): 807 to 944 s each on 4 vCPUs (Intel Xeon).", "r²SCAN relaxation of the glass in our DFT code, 6 runs (95 atoms): 131 to 1,472 s each on 16 vCPUs (AMD EPYC, Intel Xeon).", "levels of the glass in our DFT code, once with HSE06 and twice with dielectric-dependent PBE0, 6 runs (95 atoms): 270 to 1,296 s each on 16 vCPUs (AMD EPYC, Intel Xeon).", "melt and quench of the insulator on the channel with PET-MAD, 10 runs (225 atoms): 466 to 1,820 s each on 16 vCPUs (AMD EPYC, Intel Xeon).", "r²SCAN relaxation of the stack in our DFT code, 10 runs (225 atoms): 111 to 300 s each on 16 vCPUs (AMD EPYC, Intel Xeon)."]}